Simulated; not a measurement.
{"formula": "CaBi2NiO6", "space_group": "P2_1/c", "property": "effective masses", "method": {"name": "r²SCAN+U without spin–orbit coupling or phonons, as the bare bands' conductivity masses, averaged over each edge's carriers at 300 K", "program": "The DFT code and BoltzTraP2 26.3.1"}, "notes": ["A carrier's mass is the harmonic mean over directions.", "The distance to the next band is the least at one k-point, among the states within 0.1 eV of the edge.", "Spin–orbit coupling on its heavy atoms can change the masses markedly.", "Coordinates of k are in the reciprocal axes of the conventional cell.", "The remaining notes are on the crystal's structure and ground state.", "In a compound of low-spin Fe, Co or Ni without moments, the gap in r²SCAN+U can be too wide as well as too narrow."], "caution": "Some of these results are doubtful; see the notes after them.", "values": {"electron_mass_mₑ": 1.1, "electron_masses_by_direction_mₑ": {"at 13° from the normal to the ab plane": 0.87, "across that direction": 1.2}, "electron_density_of_states_mass_mₑ": 1.2, "effective_density_of_conduction_states_at_300_K_per_cm3": 3.1e+19, "conduction_bottom_at": "Γ", "distance_to_the_next_conduction_band_eV": 0.0, "hole_mass_mₑ": 3.1, "hole_masses_by_direction_mₑ": {"at 11° from the normal to the ab plane": 1.8, "along b": 3.8, "at 11° from a": 6.5}, "hole_density_of_states_mass_mₑ": 8.1, "effective_density_of_valence_states_at_300_K_per_cm3": 5.8e+20, "valence_top_at": "near k = (0.2, 0.33, −0.16)", "distance_to_the_next_valence_band_eV": 0.0}, "structure": {"cell": {"a": 5.279, "b": 6.143, "c": 9.618, "beta": 123.52}, "sites": [["Ca", "2a", 0, 0, 0], ["Bi", "4e", 0.2081, 0.0677, 0.7208], ["Ni", "2d", 0.5, 0, 0.5], ["O", "4e", 0.1804, 0.16, 0.4842], ["O", "4e", 0.2409, 0.7535, 0.428], ["O", "4e", 0.3653, 0.0644, 0.2777]], "relaxed_in": "r²SCAN+U (U = 2.4 eV on Ni)", "starting_structure": "a calculated one from the Open Quantum Materials Database"}, "ground_state": {"method": "r²SCAN+U", "program": "dft", "energy_above_hull_meV_per_atom": 106, "magnetic_order": "none"}, "notes_on_the_results": {"notes": ["The gap of these bands, 1.10 eV, is well under HSE06's with spin–orbit coupling, 1.93, but HSE06 can overstate the gaps of such compounds, so either may be the nearer.", "The remaining notes are on the crystal's structure and ground state.", "Started from a learned potential's guess instead, DFT relaxes the crystal into another form, with space group P2_1/c and 13.22 Å³ per atom, which is 4 meV per atom lower."], "on_the_method": {"known_error": "We have no test on bands as narrow as its holes', whose masses depend strongly on the functional and the U, and whose real carriers often hop as small polarons."}}, "run_times": {"this_property": ["r²SCAN+U single point with band energies, 7 runs (20 atoms, 144 k-points): from 12 s (bands at 1 k-point) to 38 s (bands at 320 k-points) on 16 vCPUs (AMD EPYC), summing to 2.8 min.", "BoltzTraP2, band interpolation and Boltzmann transport (20 atoms, 8 bands, 605 irreducible k-points): 22 s on 4 vCPUs (AMD EPYC).", "Together these used 46 vCPU-minutes."]}}